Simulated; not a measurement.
{"formula": "Ca4AsSe2Cl", "space_group": "I4/mmm", "property": "effective masses", "method": {"name": "r²SCAN+rVV10 without spin–orbit coupling or phonons, as the bare bands' conductivity masses, averaged over each edge's carriers at 300 K", "program": "The DFT code and BoltzTraP2 26.3.1", "known_error": "In our tests against HSE06 with spin–orbit coupling, r²SCAN's mean masses were 8% off for the electrons of 12 semiconductors and 13% off for the holes of nine, which were mostly too light."}, "notes": ["A carrier's mass is the harmonic mean over directions.", "The distance to the next band is the least at one k-point, among the states within 0.1 eV of the edge.", "Spin–orbit coupling splits a degenerate valence top, and can make the holes' density-of-states mass lighter.", "Coordinates of k are in the reciprocal axes of the conventional cell.", "The remaining notes are on the crystal's structure and ground state.", "The gap in r²SCAN+rVV10 is typically 20 to 30% too narrow, by our tests."], "structure": {"cell": {"a": 5.866, "c": 11.932}, "sites": [["Ca", "4c", 0, 0.5, 0], ["Ca", "4e", 0, 0, 0.2373], ["As", "2a", 0, 0, 0], ["Se", "4d", 0, 0.5, 0.25], ["Cl", "2b", 0, 0, 0.5]], "relaxed_in": "r²SCAN+rVV10", "starting_structure": "a calculated one from the Alexandria database"}, "values": {"electron_mass_mₑ": 0.41, "electron_masses_by_direction_mₑ": {"in the ab plane": 0.39, "along c": 0.46}, "electron_density_of_states_mass_mₑ": 0.82, "effective_density_of_conduction_states_at_300_K_per_cm3": 1.8e+19, "conduction_bottom_at": "Γ", "distance_to_the_next_conduction_band_eV": 0.0, "hole_mass_mₑ": 0.77, "hole_masses_by_direction_mₑ": {"in the ab plane": 0.89, "along c": 0.62}, "hole_density_of_states_mass_mₑ": 1.6, "effective_density_of_valence_states_at_300_K_per_cm3": 5.1e+19, "valence_top_at": "zone-boundary point k = (0, 0, 1)", "distance_to_the_next_valence_band_eV": 0.0}, "ground_state": {"method": "r²SCAN+rVV10", "program": "dft", "energy_above_hull_meV_per_atom": 3, "magnetic_order": "none"}, "notes_on_the_results": {"notes": ["The valence band comes within 0.02 eV of its top at Γ too.", "Two bands meet at the valence top, to within 5 meV."]}, "run_times": {"this_property": ["r²SCAN+rVV10 single point with band energies (8 atoms, 75 k-points, bands at 30 k-points): 12 s on 4 vCPUs (Intel Xeon).", "r²SCAN+rVV10 single point with band energies, 5 runs (8 atoms, 75 k-points): from 9 s (bands at 99 k-points) to 14 s (bands at 320 k-points) on 16 vCPUs (Intel Xeon), summing to 56 s.", "BoltzTraP2, band interpolation and Boltzmann transport (8 atoms, 6 bands, 496 irreducible k-points): 11 s on 4 vCPUs (AMD EPYC).", "Together these used 16 vCPU-minutes."]}}